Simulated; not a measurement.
{"formula": "HfAgAu4", "space_group": "C2/m", "property": "optical response and colour of a metal", "method": {"name": "r²SCAN", "program": "dft", "known_error": "In our tests on 21 metals, its reflectance near 633 nm missed the measured one by 4 percentage points in the median, but by 19 to 28 in copper, TiN and AuAl₂, and in an earlier test by 38 in VN."}, "notes": ["The spectrum is that of independent particles, without local fields or spin–orbit coupling. The free electrons' damping isn't calculated, but taken as 0.1 eV. The transitions between bands are smeared by 0.1 eV, and their lifetimes, which would smooth peaks and dips, are left out.", "A reflectance is a flat surface's at normal incidence, and the colour is that of its mirror reflection in daylight. They and ε are means over polarisations. The film is free-standing and has that mean ε, and the sunlight is AM1.5G. The sphere is far smaller than the wavelength, and a value for a range is a mean over photon energy. The dip is the lowest clear local minimum from 390 to 750 nm, and its place is only rough.", "r²SCAN puts the filled d bands of Au too high, so any transitions from them begin too low, in a true metal by some tenths of an eV.", "The lowest plasmon is taken as the first energy at which ε₁ rises through zero with an ε₂ under 2, or under 5 if that zero is sharp. The strongest peak of energy loss can lie far higher. Over 8 eV ε₁ often grazes zero, so the plasmon can be many eV wide, and another zero could have counted. Its energy hasn't been tested against measurement."], "values": {"unscreened_plasma_energy_of_free_electrons_eV": 5.2, "least_unscreened_plasma_energy_over_polarisations_eV": 4.78, "polarisation_of_plasmon_and_onset": "in the direction in which the crystal conducts best", "lowest_plasmon_eV": 10.15, "interband_onset_eV": null, "reflectance_percent": {"450 nm": 48, "550 nm": 43, "633 nm": 42, "650 nm": 42}, "permittivity_at_633_nm": {"ε1": 4.7, "ε2": 13}, "dip_in_reflectance": {"wavelength_nm": 650, "reflectance_percent": 42}, "interband_ε2": {"0.5 eV": 50, "0.75 eV": 27, "1 eV": 17, "1.25 eV": 13, "1.5 eV": 12, "2 eV": 13, "3 eV": 15, "5 eV": 7.9}, "colour_CIELAB": {"L*": 72, "a*": 0, "b*": -4, "C*": 4}, "sunlight_absorbed_by_an_opaque_piece_percent": 45, "daylight_through_a_10_nm_film_percent": 30, "width_of_hyperbolic_range_eV": 0.0, "absorption_of_a_small_sphere_in_water_um2_per_um3": {"400 to 700 nm": 14, "700 to 1350 nm": 8.7}, "mean_interband_ε2_from_800_to_2500_nm": 21}, "structure": {"cell": {"a": 4.992, "b": 8.681, "c": 5.026, "beta": 97.07}, "sites": [["Hf", "2a", 0, 0, 0], ["Ag", "2d", 0, 0.5, 0.5], ["Au", "4g", 0, 0.3333, 0], ["Au", "4h", 0, 0.1636, 0.5]], "relaxed_in": "r²SCAN", "starting_structure": "a calculated one from the Alexandria database"}, "ground_state": {"method": "r²SCAN", "program": "dft", "energy_above_hull_meV_per_atom": 51, "magnetic_order": "none"}, "notes_on_the_results": {"notes": ["The free electrons' plasma energy is 5.20 eV (5.9 at 40° from a, 4.9 at 33° from c and 4.8 along b). The plasmon is given for light polarised in the direction in which the crystal conducts best. That polarisation's ε₁ first rises through zero at 1.71 eV, but with an ε₂ of 11 that is too damped to count as a plasmon. The lowest zero that is sharp, or has little loss, is the plasmon at 10.15 eV.", "Up to 8 eV, the mean ε₂ of the transitions between bands has a local peak of 17 at 2.8 eV. For light polarised in the direction in which the crystal conducts best, the ε₂ of the transitions between bands is already over 1 at 0.3 eV, the lowest energy that is looked at, so no onset is given. A clear window, in which it stays under 1 just above the plasmon, is looked for only where the plasmon lies under 5 eV.", "At 633 nm, depending on the polarisation, the reflectance runs from 41 to 45%, a contrast of 4 points.", "The absorption of a small sphere of it in water has no strong, clear peak between 0.5 and 5 eV, but rises to 59 μm² per μm³ by 5 eV. The sphere's plasmon needs ε₁ near −3.5 and a small ε₂.", "From 2.96 eV to 3.86 eV, ε₁ is negative for one polarisation and positive for another, and that is the widest of several such stretches. But to count as hyperbolic it has to be larger in size than ε₂ in both, and no such range is 0.05 eV wide. Within that stretch it comes nearest at 3.75 eV, where ε is −1.0 + 12i perpendicular to the bc plane and 1.1 + 13i along c."]}, "run_times": {"this_property": ["r²SCAN single point with independent-particle optics (6 atoms, 540 k-points, 270-point k-mesh for the optics, 100 bands, k·p interpolation between the k-points): 1.7 min on 4 vCPUs (AMD EPYC)."]}}